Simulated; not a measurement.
{"formula": "YAuO3", "space_group": "Pbcm", "property": "band gap under pressure", "method": {"name": "r²SCAN, from cells of slightly less and more volume with the shape and atoms relaxed, at 0 K", "program": "dft", "known_error": "In our tests of r²SCAN on nine mostly stiff crystals without moments, the gap's dE/d ln V was on average 1.0 eV from the measured one and its dE/dP 7 meV per GPa, though a soft crystal's error per GPa can be many times that."}, "notes": ["The slopes leave out spin–orbit coupling, which can change them.", "The remaining notes are on the crystal's structure and ground state.", "In our tests on compounds of Rh, Ir, Pd, Pt or Au with oxygen or a halogen, the gap in r²SCAN was typically 30 to 50% narrower than HSE06's, which may itself be too wide."], "caution": "Some of these results are doubtful; see the notes after them.", "values": {"gap_slope_with_pressure_meV_per_GPa": 16.0, "gap_slope_with_log_volume_eV": -1.98, "least_direct_gap_slope_with_log_volume_eV": -2.09, "hydrostatic_bulk_modulus_GPa": 124}, "structure": {"cell": {"a": 3.788, "b": 12.748, "c": 5.537}, "sites": [["Y", "4d", 0.2372, 0.0765, 0.25], ["Au", "4d", 0.4426, 0.8305, 0.25], ["O", "4c", 0.2939, 0.25, 0], ["O", "8e", 0.2443, 0.5758, 0.0003]], "relaxed_in": "r²SCAN", "starting_structure": "a calculated one from the Alexandria database"}, "ground_state": {"method": "r²SCAN", "program": "dft", "energy_above_hull_meV_per_atom": 0, "band_gap_eV": 2.5, "band_gap_with_spin_orbit_eV": 2.47, "magnetic_order": "none"}, "notes_on_the_results": {"notes": ["With 2% less and more volume (steps of 0.02 in ln V), and the shape and atoms relaxed, the pressure changes by +2.59 and −2.35 GPa, which is a bulk modulus of 124 GPa. Each 1% of volume changes a by 0.36%, b by 0.49% and c by 0.15%.", "The r²SCAN gap changes by +39 meV when squeezed and by −40 meV when stretched, so dE/d ln V is −1.98 eV and dE/dP is 16.0 meV per GPa.", "The least direct gap changes by +42 meV when squeezed and by −42 meV when stretched, so its dE/d ln V is −2.09 eV and its dE/dP is 16.9 meV per GPa.", "Its elastic constants give a hydrostatic bulk modulus of 114 GPa instead, so the modulus and any slopes are rough."]}, "run_times": {"this_property": ["r²SCAN relaxation in a fixed cell, 6 runs (20 atoms, 140 k-points): from 10 s (1 step) to 22 s (5 steps) on 16 vCPUs, summing to 99 s.", "r²SCAN single point with band energies (20 atoms, 32 k-points, bands at 40 k-points): 9 s on 16 vCPUs (AMD EPYC).", "r²SCAN single point with band energies, 2 runs (20 atoms, 32 k-points, bands at 36 k-points): 14 to 20 s each on 4 vCPUs (AMD EPYC).", "Together these used 31 vCPU-minutes."]}}